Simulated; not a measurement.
{"formula": "ScRhAl2", "space_group": "Cmcm", "property": "relaxed structure and formation energy", "method": {"name": "r²SCAN", "program": "dft", "known_error": "On alloys and other crystals with few anions or none in our tests, it missed measured formation enthalpies by 0.05 eV per atom and volumes by 1.5% on average. Its competing phases and elements may have used any of our builds. Put on one zero, their energies agreed within 0.13 meV per atom in nine of ten, but about one magnetic run in fifty ended in another state."}, "notes": ["A learned potential took the relaxation's first steps, and DFT finished it. No distortion of lower symmetry was looked for, except any that an order of spins or orbitals brings, so the crystal may be unstable against one.", "The hull is built from a list of measured and predicted phases of these elements, in the same method. Most of those were relaxed by a learned potential and then loosely by DFT, which in a few left the potential's cell as it was.", "In our tests the cohesive energies of 22 transition metals missed by 0.4 eV per atom on average, and a compound carries its elements' errors in proportion.", "The states at the Fermi level are averaged over about 0.1 eV.", "The formation energy is relative to hcp Sc (ferromagnetic in r²SCAN, unlike the real metal; the moments lower that metal by about 40 meV per Sc atom), fcc Rh and fcc Al.", "Our list of phases has no other structure of this formula, so none was compared."], "structure": {"cell": {"a": 4.134, "b": 9.485, "c": 6.938}, "sites": [["Sc", "4c", 0, 0.0686, 0.25], ["Rh", "4c", 0, 0.7899, 0.25], ["Al", "8f", 0, 0.3544, 0.0528]], "relaxed_in": "r²SCAN", "before_relaxation": {"source": "a calculated one from the Alexandria database", "space_group": "Cmcm", "cell": {"a": 4.159, "b": 9.541, "c": 6.936}, "sites": [["Sc", "4c", 0, 0.0702, 0.25], ["Rh", "4c", 0, 0.7897, 0.25], ["Al", "8f", 0, 0.3572, 0.0527]]}}, "values": {"formation_energy_eV_per_atom": -0.863, "energy_above_hull_meV_per_atom": 52, "cohesive_energy_eV_per_atom": 5.03, "band_gap_eV": 0.0, "states_at_fermi_level_per_eV_per_atom": 0.58, "unenhanced_sommerfeld_coefficient_mJ_per_K2_per_mol_of_atoms": 1.37, "density_g_per_cm3": 4.93, "volume_Å3_per_atom": 17.0, "magnetic_order": "none", "dimensions_of_bonding": 3, "is_polar": false, "nearest_neighbours_Å": {"Rh–Al": 2.51, "Sc–Rh": 2.64}, "neighbours": {"Sc": "3 Rh (1 at 2.64 and 2 at 2.95 Å) and 10 Al (6 at 3.04 and 4 at 3.20 Å)", "Rh": "6 Al (2 at 2.51 and 4 at 2.55 Å) and 3 Sc (1 at 2.64 and 2 at 2.95 Å)", "Al": "3 Rh (1 at 2.51 and 2 at 2.55 Å), 4 Al (1 at 2.74, 1 at 2.86 and 2 at 2.96 Å) and 5 Sc (3 at 3.04 and 2 at 3.20 Å)"}, "shortest_distances_of_other_pairs_Å": {"Sc–Sc": 3.71}, "lowest_mixture_of_other_formulas": [{"formula": "Sc6Rh5Al7", "space_group": "P6_3/mcm", "share_of_atoms": 0.562, "formation_energy_eV_per_atom": -0.96, "structure_is_by_analogy": true}, {"formula": "Sc2Rh3Al9", "space_group": "C2/c", "share_of_atoms": 0.438, "formation_energy_eV_per_atom": -0.859, "structure_is_from": "Alexandria"}], "energy_above_that_mixture_meV_per_atom": 52}, "notes_on_the_results": {"notes": ["No lower state came from starting with parallel or opposed spins."]}, "run_times": {"relaxation_and_ground_state": ["The learned potential PET-MAD, first guess at the structure, which DFT may not use (8 atoms): 11 s on 4 vCPUs (AMD EPYC).", "r²SCAN single point, 9 runs (8 atoms): from 8 s (240 k-points, light settings) to 36 s (800 k-points) on 4 vCPUs (Intel Xeon), summing to 2.9 min.", "r²SCAN single point, 4 runs (16 atoms, spin-polarised, light settings): from 11 s to 18 s (both of those: 120 k-points) on 16 vCPUs (Intel Xeon), summing to 53 s.", "r²SCAN relaxation (8 atoms, 288 k-points, 6 steps): 8 s on 16 vCPUs (Intel Xeon).", "r²SCAN single point with band energies (8 atoms, 400 k-points, bands at 286 k-points): 5 s on 16 vCPUs (AMD EPYC).", "Together these used 30 vCPU-minutes."]}}